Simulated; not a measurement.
{"formula": "InGa2F9", "space_group": "P321", "property": "electric field gradients and quadrupole couplings", "method": {"name": "r²SCAN", "program": "dft", "known_error": "In our tests on 74 crystals, 83 quadrupole couplings of various elements lay typically 10% from the measured ones, and within 25% four times in five, though small ones can be far off."}, "notes": ["The gradients are for atoms at rest. Vzz is the tensor's principal value of largest size. A coupling is the size of eQVzz/h, for the isotope's tabulated quadrupole moment Q (Stone, IAEA, INDC(NDS)-0833, 2021). A site's number counts its element's sites in the structure's order.", "Spin–orbit coupling is left out, which can move the gradients at and beside In. In our tests it moved some heavy elements' by next to nothing, and Bi's in Bi₂Se₃ by over half.", "The remaining notes are on the crystal's structure and ground state.", "The gap of a halide in r²SCAN is typically 25 to 35% too narrow, by our tests."], "structure": {"cell": {"a": 5.001, "c": 7.007}, "sites": [["In", "1a", 0, 0, 0], ["Ga", "2d", "1/3", "2/3", 0.3469], ["F", "3f", 0.6174, 0, 0.5], ["F", "6g", 0.0504, 0.3457, 0.1871]], "relaxed_in": "r²SCAN", "starting_structure": "a calculated one, made by putting other elements into a structure from the Materials Project or the Crystallography Open Database and relaxing it with the learned potential PET-OMat"}, "values": {"sites": {"In": {"Vzz_1e21_V_per_m2": -6.83, "asymmetry": 0.0, "isotope": "115In", "quadrupole_coupling_size_MHz": 128, "highest_NQR_line_MHz": 21.3}, "Ga": {"Vzz_1e21_V_per_m2": -0.54, "asymmetry": 0.0, "Vzz_axis": "along c", "isotope": "69Ga", "quadrupole_coupling_size_MHz": 2.25, "highest_NQR_line_MHz": 1.13}, "F1": {"Vzz_1e21_V_per_m2": 14.6, "asymmetry": 0.24}, "F2": {"Vzz_1e21_V_per_m2": 13.4, "asymmetry": 0.27}}}, "ground_state": {"method": "r²SCAN", "program": "dft", "energy_above_hull_meV_per_atom": 25, "magnetic_order": "none"}, "notes_on_the_results": {"notes": ["By Löwdin's projections, Ga's p orbital along the axis of Vzz holds 0.36 electrons, and the two across it 0.35 each on average. These counts move charge from anions to cations, so they compare only between sites with like neighbours, and to about 0.03 electron. In our tests an imbalance of under 0.2 electron followed the gradient poorly."]}, "run_times": {"this_property": ["r²SCAN single point with electric field gradients (12 atoms, 288 k-points): 12 s on 4 vCPUs (AMD EPYC).", "r²SCAN single point (12 atoms, 288 k-points): 13 s on 4 vCPUs (AMD EPYC).", "Together these used 1.7 vCPU-minutes."]}}